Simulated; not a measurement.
{"formula": "NbCo2", "space_group": "P6_3/mmc", "property": "Bader charges", "method": {"name": "r²SCAN, with Bader's analysis of the density", "program": "our DFT code", "known_error": "In our tests on over 100 crystals, our DFT code's and VASP's mean charges of an element differed by 0.01 e in the median, and by about 0.3 e at most, in perchlorates, where our DFT code's match a calculation with all the electrons."}, "notes": ["A Bader charge is not an oxidation state: in a salt it's usually smaller, and in an alloy it also counts how the atoms share the space.", "Our own script averages the atoms' charges, and gives any maximum of the density on a bond between two like atoms of a non-metal or metalloid to those atoms.", "Electrons between the atoms, as in an electride, count as an atom's unless the density has a maximum there.", "The remaining notes are on the crystal's structure and ground state.", "r²SCAN puts the magnetic metals Cr, Fe and Co too low in energy beside many of their compounds, so one that has been made can seem unstable, most of all where that element is among its competing phases.", "r²SCAN can give a metal moments that are too large, or that the real one lacks, and can choose the wrong order."], "structure": {"cell": {"a": 4.792, "c": 7.901}, "sites": [["Nb", "4f", "1/3", "2/3", 0.0598], ["Co", "2a", 0, 0, 0], ["Co", "6h", 0.8309, 0.6618, 0.25]], "relaxed_in": "r²SCAN", "starting_structure": "a calculated one from the Materials Project"}, "values": {"mean_charges_e": {"Nb": 0.88, "Co": -0.44}, "mean_basin_volumes_Å3": {"Nb": 14.5, "Co": 12.4}}, "ground_state": {"method": "r²SCAN", "program": "our DFT code", "energy_above_hull_meV_per_atom": 17, "magnetic_order": "ferromagnetic"}, "run_times": {"this_property": ["Our DFT code, r²SCAN single point with Bader charges (12 atoms, 847 k-points, spin-polarised): 25 s on 16 vCPUs (AMD EPYC)."]}}